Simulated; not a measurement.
{"material": "amorphous Ge₁₈Nb₁₁La₇Te₆₄ oxide", "family": "optical oxide films and glasses", "design": {"base": "Te", "second": "La", "second_percent": 7, "third": "Ge", "third_percent": 18, "fourth": "Nb", "fourth_percent": 11}, "nominal_atomic_percent": {"Ge": 5.96, "La": 2.32, "Nb": 3.64, "O": 66.89, "Te": 21.19}, "method": "One cell of this glass, which learned potentials quenched from the melt and DFT then relaxed. One cell's values scatter about the glass's. Springs kept the hot anions from pairing. So fast a quench leaves more disorder than a real glass has, and the composition may really crystallise or unmix. VASP then calculated the cells in r²SCAN+rVV10 at one k-point, without spin. A cell counts as relaxed if no force is over 0.15 eV/Å. A learned potential proposes how the ions follow a strain or a field, and directions in which it slides are pinned. That can leave one cell's modulus a fifth too high. The moduli are Voigt's averages, an upper bound. Neighbours are counted within 1.32 times the cation's usual distance to its three nearest anions, and their means are over the cations. The mean bond length averages each kind of bond's median. The formation energy is from the elements' crystals and molecules, whose runs had their own cutoff and k-meshes, with no correction. The electrons' responses are plain r²SCAN's. The spectrum is of independent electrons on a finer mesh, with the empty bands raised by HSE06's shift. Tauc's line is fitted where α is 30,000 to 200,000 per cm, and no gap is given where it ends well below the cells' lowest transitions. The index is at 633 nm, from ε∞ in a finite field, with that spectrum's dispersion.", "check_against_measurements": {"summary": "Against measurements on dense films and bulk glasses of oxides and oxynitrides, this method's mean error, and its root-mean-square error in a change, were: density 1% low and 5% (45 cases); Young's modulus 18% low and 21% (29 cases); index 1% high and 3% (34 cases); dielectric constant κ 3% low and 37% (76 cases); Tauc gap 13% low and 23% (31 cases, and 1 with no value). Over amorphous materials of all sorts, they were 1% high and 2% for 50 bond lengths, and 1% high and 13% for 53 coordination numbers. No formation energy or thermal conductivity was compared.", "properties": {"density": {"bar": "met", "least_change_taken_as_resolved": "12%"}, "Young's modulus": {"bar": "missed, with an error in a change of 21% (23% among films), against a bar of 11% and 64% for predicting no change", "least_change_taken_as_resolved": "26%"}, "refractive index": {"bar": "missed, with an error in a change of 4.1% among films, against a bar of 3.5% and 19% for predicting no change", "least_change_taken_as_resolved": "7%"}, "dielectric constant κ": {"bar": "missed, with an error in a change of 37% (45% among films), against a bar of 15% and 90% for predicting no change", "least_change_taken_as_resolved": "57%"}, "Tauc gap": {"bar": "missed, with an error in a change of 23%, against a bar of 9% and 39% for predicting no change", "least_change_taken_as_resolved": "26%"}, "mean bond length": {"bar": "missed, with an error in a change of 2.7% among films, against a bar of 2% and 22% for predicting no change", "least_change_taken_as_resolved": "4%"}, "mean coordination number": {"bar": "missed, with an error in a change of 13% (15% among films), against a bar of 10% and 69% for predicting no change", "least_change_taken_as_resolved": "17%"}}}, "atoms_in_the_cell": {"Ge": 6, "La": 3, "Nb": 3, "O": 66, "Te": 21}, "density_g_per_cm3": 5.372, "youngs_modulus_gpa": 50.806, "mean_coordination": 4.697, "mean_bond_length_angstrom": 2.012, "formation_energy_ev_per_atom": -1.633, "static_dielectric_constant": 17.849, "refractive_index": 2.09, "tauc_gap_ev": 3.956, "bulk_modulus_gpa": 39.585, "shear_modulus_gpa": 19.752, "electronic_dielectric_constant": 4.153, "hse06_gap_between_levels_at_gamma_ev": 4.018, "failures": [], "structure_from_the_learned_potential": {"cubic_cell_side_angstrom": 11.385, "positions_angstrom": {"Ge": [[3.753, 10.161, 2.125], [1.658, 1.402, 9.577], [1.041, 1.589, 0.83], [1.85, 8.889, 4.278], [4.688, 4.677, 9.935], [9.302, 8.636, 9.877]], "La": [[3.428, 7.403, 7.765], [6.828, 1.442, 3.071], [1.482, 4.887, 0.767]], "Nb": [[8.928, 11.027, 5.152], [7.663, 4.947, 5.201], [2.727, 3.841, 7.327]], "O": [[4.344, 2.554, 4.144], [3.216, 5.609, 3.244], [3.656, 8.274, 10.157], [2.657, 10.266, 3.651], [2.86, 9.708, 7.193], [1.179, 7.57, 3.339], [1.696, 7.014, 0.212], [0.228, 0.658, 8.759], [0.537, 9.427, 5.317], [9.527, 8.118, 2.39], [8.521, 6.149, 3.842], [3.291, 5.011, 8.867], [5.817, 2.425, 1.219], [8.712, 8.815, 5.063], [5.108, 2.929, 9.971], [10.389, 0.803, 11.142], [8.077, 2.867, 9.217], [2.551, 9.185, 1.315], [5.333, 10.288, 7.992], [4.926, 9.158, 3.035], [8.942, 1.319, 2.036], [10.513, 9.798, 9.248], [2.824, 7.745, 5.257], [4.177, 0.483, 2.595], [10.425, 5.524, 1.372], [1.784, 0.368, 11.087], [3.199, 0.548, 8.933], [11.137, 2.315, 4.186], [9.834, 7.291, 8.597], [1.754, 0.481, 6.427], [5.9, 4.614, 8.426], [9.895, 4.505, 8.083], [7.361, 3.508, 6.456], [5.941, 6.013, 1.965], [9.981, 10.681, 3.612], [1.062, 3.79, 6.065], [0.048, 5.256, 9.985], [7.721, 6.306, 6.403], [1.645, 2.75, 8.382], [0.654, 4.635, 3.127], [7.086, 10.447, 1.369], [3.892, 4.821, 0.191], [8.496, 1.355, 4.855], [7.764, 7.779, 10.17], [6.242, 0.618, 10.561], [5.76, 5.492, 4.762], [11.208, 2.942, 1.279], [10.381, 11.294, 6.407], [7.912, 8.625, 7.856], [9.72, 4.319, 5.261], [6.112, 8.251, 0.791], [7.598, 10.885, 6.643], [2.391, 2.347, 1.903], [3.049, 5.458, 6.272], [7.109, 10.596, 3.931], [8.459, 10.236, 10.455], [4.612, 10.603, 0.529], [5.611, 6.174, 10.429], [1.423, 2.741, 10.829], [8.687, 5.246, 10.606], [5.709, 7.478, 7.894], [10.149, 7.87, 11.261], [4.061, 2.736, 6.996], [0.385, 0.425, 2.03], [1.254, 7.564, 8.799], [7.093, 3.798, 3.524]], "Te": [[11.367, 6.209, 8.32], [10.769, 2.896, 5.99], [6.55, 2.851, 8.077], [1.93, 6.034, 4.553], [9.972, 11.176, 1.712], [2.888, 1.542, 3.591], [10.433, 3.683, 2.859], [6.806, 9.072, 2.753], [4.709, 6.811, 0.648], [9.766, 0.196, 9.487], [6.499, 9.344, 6.775], [7.396, 6.738, 8.453], [3.692, 0.028, 7.169], [0.63, 10.414, 7.001], [4.753, 1.558, 11.364], [6.256, 10.017, 10.95], [9.759, 3.88, 9.865], [1.955, 8.704, 10.894], [9.789, 7.559, 4.172], [9.025, 6.62, 0.827], [5.254, 4.583, 3.157]]}}, "structure_relaxed_by_dft": {"cubic_cell_side_angstrom": 11.458, "positions_angstrom": {"Ge": [[3.785, 10.241, 2.138], [1.66, 1.398, 9.65], [1.016, 1.598, 0.838], [1.874, 8.949, 4.311], [4.736, 4.698, 10.011], [9.364, 8.704, 9.957]], "La": [[3.439, 7.457, 7.818], [6.924, 1.46, 3.056], [1.456, 4.91, 0.712]], "Nb": [[8.998, 11.071, 5.153], [7.696, 4.994, 5.237], [2.768, 3.873, 7.382]], "O": [[4.319, 2.595, 4.134], [3.262, 5.655, 3.332], [3.651, 8.326, 10.22], [2.683, 10.326, 3.664], [2.891, 9.753, 7.222], [1.2, 7.629, 3.368], [1.731, 7.045, 0.216], [0.199, 0.692, 8.837], [0.568, 9.485, 5.375], [9.555, 8.13, 2.41], [8.573, 6.183, 3.889], [3.361, 5.043, 8.901], [5.86, 2.415, 1.22], [8.774, 8.847, 5.074], [5.148, 2.933, 10.048], [10.451, 0.771, 11.244], [8.147, 2.915, 9.26], [2.608, 9.231, 1.315], [5.382, 10.364, 7.995], [4.986, 9.268, 3.053], [9.005, 1.231, 2.061], [10.587, 9.879, 9.342], [2.847, 7.793, 5.294], [4.183, 0.503, 2.606], [10.476, 5.552, 1.348], [1.795, 0.38, 11.175], [3.187, 0.479, 8.989], [11.231, 2.402, 4.238], [9.892, 7.379, 8.666], [1.762, 0.458, 6.474], [5.978, 4.642, 8.531], [9.946, 4.56, 8.124], [7.419, 3.556, 6.519], [5.968, 6.031, 1.981], [10.07, 10.707, 3.624], [1.039, 3.83, 6.163], [0.019, 5.322, 10.018], [7.724, 6.348, 6.439], [1.746, 2.74, 8.458], [0.668, 4.697, 3.105], [7.148, 10.482, 1.357], [3.896, 4.864, 0.176], [8.567, 1.327, 4.866], [7.805, 7.843, 10.21], [6.287, 0.614, 10.636], [5.794, 5.547, 4.785], [11.254, 2.943, 1.326], [10.453, 11.337, 6.43], [7.923, 8.675, 7.877], [9.788, 4.377, 5.308], [6.134, 8.299, 0.799], [7.641, 10.914, 6.626], [2.383, 2.339, 1.903], [3.019, 5.517, 6.331], [7.194, 10.658, 3.906], [8.505, 10.3, 10.519], [4.676, 10.682, 0.551], [5.669, 6.195, 10.531], [1.358, 2.752, 10.898], [8.757, 5.288, 10.665], [5.73, 7.538, 8.0], [10.195, 7.911, 11.344], [4.127, 2.806, 7.019], [0.365, 0.423, 2.046], [1.259, 7.587, 8.853], [7.092, 3.817, 3.575]], "Te": [[11.413, 6.29, 8.364], [10.826, 2.964, 6.04], [6.616, 2.899, 8.128], [1.953, 6.101, 4.594], [10.061, 11.198, 1.726], [2.894, 1.556, 3.585], [10.535, 3.735, 2.895], [6.848, 9.134, 2.751], [4.767, 6.836, 0.658], [9.838, 0.19, 9.579], [6.529, 9.406, 6.796], [7.425, 6.824, 8.513], [3.689, 0.0, 7.229], [0.621, 10.487, 7.033], [4.809, 1.564, 11.427], [6.299, 10.088, 11.036], [9.813, 3.932, 9.893], [1.983, 8.739, 10.996], [9.838, 7.589, 4.187], [9.089, 6.645, 0.807], [5.27, 4.627, 3.201]]}}, "run_times": ["melt and quench on the learned potential PET-MAD-S 1.6 (with VASP's single points, to correct its pressure), 6 runs (99 to 102 atoms): 4,005 to 7,535 s each on 4 vCPUs (Intel Xeon).", "r²SCAN+rVV10 relaxation in VASP, 6 runs (99 to 102 atoms): 1,220 to 4,174 s each on 16 vCPUs (AMD EPYC, Intel Xeon).", "r²SCAN response to a field in VASP, 4 runs (99 to 100 atoms): 1,862 to 4,398 s each on 16 vCPUs (AMD EPYC, Intel Xeon).", "r²SCAN+rVV10 force constants in VASP, 4 runs (99 to 100 atoms): 1,294 to 1,734 s each on 16 vCPUs (AMD EPYC).", "r²SCAN+rVV10 elastic constants in VASP, 6 runs (99 to 102 atoms): 1,435 to 2,657 s each on 16 vCPUs (AMD EPYC, Intel Xeon).", "HSE06 levels in VASP, 4 runs (99 to 100 atoms): 318 to 396 s each on 16 vCPUs (AMD EPYC, Intel Xeon).", "r²SCAN optical spectrum in VASP, 4 runs (99 to 100 atoms): 735 to 1,150 s each on 16 vCPUs (Intel Xeon)."]}